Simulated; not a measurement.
{"reaction": "Sc(SiMe3)3 → Sc(SiMe3)2 + SiMe3", "what": "Loss of SiMe3 from tris(trimethylsilyl)scandium as a radical, in the gas", "ligands": {"SiMe3": "trimethylsilyl"}, "about": "Each species is calculated as one uncharged molecule in vacuum, in its lowest form found, whatever its form in a real solid, liquid or vapour. Molecules are chosen to fill series, and some have never been made.", "series": ["Loss of SiMe3 from M(SiMe3)3 as a radical, in the gas", "Loss of X from ScX3 as a radical, in the gas", "Loss of SiMe3 from Sc(SiMe3)Z2 as a radical, in the gas"], "method": {"program": "The DFT code, in Gaussian basis sets, with all electrons and scalar relativity (X2C).", "structures": "Shapes, conformers and spins were searched with the learned potential OrbMol-v2. The lowest few of each spin were then relaxed in PBE0-D3(BJ), which also gave the harmonic vibrations. That used x2c-TZVPPall on C and H, and the energies' basis on other atoms.", "energies": "Single points on those structures, each with a search for lower electronic states, in x2c-TZVPPall (quadruple zeta from K on) with added diffuse functions, and with no counterpoise correction. Open shells are unrestricted, and so is a singlet where that lowers it. Each species has the spin that is lowest in ωB97M-V, which is the main method. ωB97M(2) is a double hybrid. Its second-order term can fail badly for a partly filled d shell, above all in the first row.", "CCSD(T)": "On restricted Hartree–Fock orbitals, in x2c-TZVPPall, plus MP2's change on going to x2c-QZVPPall with added diffuse functions. Hf to Hg instead have cc-pwCVTZ-PP and cc-pwCVQZ-PP, with core potentials. The valence is correlated, with any shells just under it, and the rest is frozen. It isn't extrapolated to a complete basis.", "thermal_terms": "An ideal gas at 1 bar, of rigid rotors with PBE0-D3(BJ)'s unscaled harmonic vibrations. The entropy of modes under about 100 cm⁻¹ is damped by Grimme's formula. Only one conformer counts, so entropies and free energies of floppy molecules are rough. All the methods share these terms, and the spin–orbit shift.", "charges_and_bond_orders": "Intrinsic charges and spin populations come from the DFT code's own form of intrinsic atomic orbitals, and bond orders are Wiberg–Mayer indices in similar orbitals.", "spin_orbit_coupling": "Only degenerate radicals' first-order lowering is counted, from their PBE0 orbitals, or for a free atom from the DFT code's built-in PBE atom."}, "check_against_measurements": "This reaction counts as unchecked, as the check had too few cases like it. On 30 measured transition metals' bond enthalpies (nearly all to F, Cl or methyl, and none of them to Zr or Hf), ωB97M-V is off by a mean of 18 kJ/mol (4.8%), and passes the marks that were set beforehand.", "check_of_the_search": "Of 139 random reactions that were searched again, with 2.5 times the effort and other random starts, 0 of 263 species and 2 of 32 saddles came out over 4 kJ/mol lower. The largest fall in a barrier was 41 kJ/mol (13%). The reaction enthalpies moved by a mean of 0.1 kJ/mol (0.04%). That leaves out 1 whose repeat hadn't ended.", "doubts": ["Some of these results are doubtful; see the notes after them."], "products_less_reactants": {"enthalpy_at_298_K_kJ_per_mol": {"ωB97M-V": 208.6, "PBE0-D3(BJ)": 205.8, "r²SCAN-D4": 196.0, "ωB97M(2)": 210.7, "CCSD(T)": 218.5}, "agreement": "The 5 values agree on its sign. They span 22 kJ/mol, or 11% of ωB97M-V's.", "its_parts_kJ_per_mol": {"ωB97M-V electronic energy": 213.9, "spin–orbit shift": 0.0, "PBE0-D3(BJ) zero-point energy": -3.6, "heating to 298 K": -1.7}, "PBE0-D3(BJ)_entropy_at_298_K_J_per_mol_K": 185, "ωB97M-V_Gibbs_energy_at_1_bar_kJ_per_mol": {"298 K": 153, "500 K": 113, "700 K": 72}, "D3(BJ)_dispersion's_part_of_PBE0's_value_kJ_per_mol": 22.9}, "the_broken_bond_in_PBE0-D3(BJ)": {"ligand": "SiMe3", "distances_Å": {"Sc–Si": 2.727}, "bond_order": 0.81, "relaxed_force_constant_N_per_m": 90, "ligand's_intrinsic_charge_e": -0.34, "ligand's_Bader_charge_e": -0.5, "electronic_energy_to_part_the_unrelaxed_fragments_kJ_per_mol": 218, "their_relaxation_afterwards_kJ_per_mol": {"the rest": -2, "the ligand": -5}}, "ceilings_on_the_rate": {"method": "A rough ceiling, as no path was searched: the equilibrium constant, times the rate at which the two products would rejoin if every collision of hard spheres 5 Å across did so, and at most kT/h. A barrier to rejoining, a change of spin or the need to line up makes the real rate lower, perhaps by powers of ten. It's the forward rate alone, in the high-pressure limit, so a small molecule at a reactor's pressure can be far slower, and a surface far faster. The rates aren't checked against measurements, and an error of 10 kJ/mol changes one 8-fold at 300 °C. The methods share their entropies, whose error can be tenfold too, and isn't in the spread.", "200 °C": {"log10_of_the_rate_per_s": {"ωB97M-V": -3.3, "PBE0-D3(BJ)": -3.0, "r²SCAN-D4": -1.9, "ωB97M(2)": -3.6, "CCSD(T)": -4.4}, "spread_across_methods_in_powers_of_ten": 2.5, "in_ωB97M-V": {"set_by": "the products' parting", "ΔH_kJ_per_mol": 206, "log10_of_the_prefactor_of_exp(−ΔH/RT)_per_s": 19.4}}, "300 °C": {"log10_of_the_rate_per_s": {"ωB97M-V": 0.8, "PBE0-D3(BJ)": 1.0, "r²SCAN-D4": 1.9, "ωB97M(2)": 0.6, "CCSD(T)": -0.1}, "spread_across_methods_in_powers_of_ten": 2.0, "in_ωB97M-V": {"set_by": "the products' parting", "ΔH_kJ_per_mol": 204, "log10_of_the_prefactor_of_exp(−ΔH/RT)_per_s": 19.4}}, "400 °C": {"log10_of_the_rate_per_s": {"ωB97M-V": 3.6, "PBE0-D3(BJ)": 3.8, "r²SCAN-D4": 4.6, "ωB97M(2)": 3.5, "CCSD(T)": 2.9}, "spread_across_methods_in_powers_of_ten": 1.7, "in_ωB97M-V": {"set_by": "the products' parting", "ΔH_kJ_per_mol": 203, "log10_of_the_prefactor_of_exp(−ΔH/RT)_per_s": 19.4}}}, "species": [{"species": "Sc(SiMe3)3", "name": "tris(trimethylsilyl)scandium", "formula": "C9H27ScSi3", "spin": "singlet", "starts_relaxed": {"by the learned potential": 40, "by DFT, until clearly higher": 3}, "in_PBE0-D3(BJ)": {"bonds_to_the_centre": [{"ligand": "SiMe3", "count": 3, "distances_Å": {"Sc–Si": 2.727}, "bond_order": 0.81, "relaxed_force_constant_N_per_m": 90, "ligand's_intrinsic_charge_e": -0.34}], "angles_degrees": {"Si–Sc–Si": [105, 106]}, "centre's_charge_e": {"intrinsic": 1.01, "Bader": 1.51}, "dipole_moment_D": 3.59, "highest_filled_level_eV": -5.55, "orbital_gap_eV": 3.55, "zero_point_energy_kJ_per_mol": 870.9, "entropy_at_298_K_J_per_mol_K": 722, "strongest_harmonic_infrared_bands_[cm⁻¹,km/mol]": [[846, 760], [1257, 104], [3029, 175], [3108, 125], [3122, 88]], "atoms_Å": "Sc 0.000 0.000 0.000; C 3.618 -0.161 1.403; Si 1.885 -0.827 1.789; C 2.051 -2.698 2.048; C 1.386 -0.099 3.469; H 3.609 0.925 1.277; H 4.022 -0.597 0.486; H 4.310 -0.396 2.217; H 2.414 -3.202 1.148; H 1.093 -3.149 2.319; H 2.759 -2.911 2.856; H 0.425 -0.494 3.806; H 1.302 0.989 3.428; H 2.134 -0.349 4.227; C -2.571 -1.739 2.328; Si -2.378 -0.140 1.326; C -3.951 0.061 0.286; C -2.381 1.288 2.576; H -1.714 -1.904 2.984; H -3.467 -1.693 2.955; H -2.664 -2.612 1.678; H -4.835 0.088 0.931; H -3.932 0.990 -0.289; H -4.080 -0.765 -0.418; H -1.524 1.234 3.252; H -2.349 2.258 2.076; H -3.290 1.256 3.185; C 1.868 3.124 -1.572; Si 0.463 2.659 -0.386; C 0.937 3.375 1.307; C -1.083 3.597 -0.959; H 1.649 2.818 -2.598; H 2.024 4.207 -1.574; H 2.809 2.653 -1.278; H 0.162 3.190 2.054; H 1.080 4.457 1.234; H 1.867 2.940 1.678; H -1.378 3.306 -1.969; H -0.898 4.676 -0.963; H -1.932 3.408 -0.298"}}, {"species": "Sc(SiMe3)2", "name": "bis(trimethylsilyl)scandium", "formula": "C6H18ScSi2", "spin": "doublet", "⟨S²⟩_in_ωB97M-V": 0.752, "starts_relaxed": {"by the learned potential": 32, "by DFT, until clearly higher": 4}, "in_PBE0-D3(BJ)": {"bonds_to_the_centre": [{"ligand": "SiMe3", "count": 2, "distances_Å": {"Sc–Si": 2.749}, "bond_order": 0.8, "relaxed_force_constant_N_per_m": 84, "ligand's_intrinsic_charge_e": -0.35}], "angles_degrees": {"Si–Sc–Si": [106]}, "centre's_charge_e": {"intrinsic": 0.7, "Bader": 1.04}, "centre's_intrinsic_spin_population": 1.07, "dipole_moment_D": 3.79, "highest_filled_level_eV": -4.62, "orbital_gap_eV": 2.76, "zero_point_energy_kJ_per_mol": 579.8, "entropy_at_298_K_J_per_mol_K": 570, "strongest_harmonic_infrared_bands_[cm⁻¹,km/mol]": [[843, 433], [862, 161], [1256, 89], [3027, 130], [3107, 91]], "atoms_Å": "Sc 0.000 0.000 0.000; C 2.210 -0.007 -3.196; Si 2.292 0.592 -1.397; C 2.856 2.403 -1.459; C 3.704 -0.382 -0.584; H 1.472 0.554 -3.774; H 1.940 -1.064 -3.252; H 3.182 0.115 -3.684; H 2.129 3.034 -1.976; H 3.000 2.812 -0.457; H 3.809 2.486 -1.993; H 3.874 -0.063 0.448; H 3.495 -1.455 -0.567; H 4.637 -0.234 -1.138; C 0.755 -3.588 -0.900; Si 0.172 -2.663 0.653; C -1.390 -3.555 1.255; C 1.503 -2.957 1.973; H 1.680 -3.164 -1.298; H 0.944 -4.641 -0.668; H 0.005 -3.550 -1.694; H -1.761 -3.128 2.190; H -1.179 -4.614 1.434; H -2.196 -3.496 0.519; H 1.216 -2.526 2.935; H 2.458 -2.513 1.683; H 1.663 -4.029 2.121"}}, {"species": "SiMe3", "name": "trimethylsilyl radical", "formula": "C3H9Si", "smiles": "C[Si](C)C", "spin": "doublet", "⟨S²⟩_in_ωB97M-V": 0.751}], "notes_on_the_results": {"doubts": ["CCSD(T) is unsure for Sc(SiMe3)2, whose T1 diagnostic is 0.058."]}, "run_times": ["search over shapes, conformers and spins, with the learned potential OrbMol-v2, 3 runs (13 to 40 atoms): 19 to 348 s each on 4 vCPUs (AMD EPYC).", "PBE0-D3(BJ) relaxations and vibrations, in the DFT code, 2 runs (27 to 40 atoms): 952 to 1,326 s each on 16 vCPUs (AMD EPYC).", "single points in four functionals, with PBE0's charges and bond orders, in the DFT code, 2 runs (27 to 40 atoms): 487 to 805 s each on 16 vCPUs (AMD EPYC).", "PBE0-D3(BJ) relaxations and vibrations, in the DFT code (13 atoms): 36 s on 4 vCPUs (AMD EPYC).", "single points in four functionals, with PBE0's charges and bond orders, in the DFT code (13 atoms): 38 s on 4 vCPUs (AMD EPYC).", "CCSD(T) in a triple-zeta basis, and MP2 in a quadruple-zeta one, in the DFT code, 2 runs (27 to 40 atoms): 99 to 256 s each on one H200.", "CCSD(T) in a triple-zeta basis, and MP2 in a quadruple-zeta one, in the DFT code (13 atoms): 49 s on 16 vCPUs (AMD EPYC).", "PBE0-D3(BJ) single points of the two unrelaxed fragments, in the DFT code (27 atoms): 31 s on 16 vCPUs (AMD EPYC)."]}